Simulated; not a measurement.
{"formula": "CaAl2O4", "space_group": "P2_1/m", "property": "vacancy", "of": {"defect": "Al vacancy", "site": ["Al", "2e", 0.8442, 0.25, 0.8877], "charge": 0}, "method": {"name": "r²SCAN supercell, relaxed in a fixed cell", "program": "dft", "known_error": "In 25 pure metals the vacancy's energy was 0.3 eV from the measured one on average and up to 1.1 eV off, and five vacancies other than O's in compounds with a gap were 0.2 to 1.1 eV too low; no alloy or metallic compound was checked, and of magnetic compounds only two oxides, whose O vacancies were 0.3 and 0.9 eV too high."}, "notes": ["It is in a supercell of 112 atoms that repeats every 11.0 Å.", "In the compound the chemical potential of Al is at most its element's, and wherever it is lower, the vacancy costs less by as much.", "Only the neutral defect was calculated, though in a crystal with a gap a charged one may cost less.", "An element's sites are numbered in the order in which the structure lists them.", "The remaining notes are on the crystal's structure and ground state.", "The gap in r²SCAN is typically 20 to 30% too narrow, by our tests."], "caution": "Some of these results are doubtful; see the notes after them.", "structure": {"cell": {"a": 5.559, "b": 3.762, "c": 7.052, "beta": 101.4}, "sites": [["Ca", "2e", 0.2312, 0.25, 0.4282], ["Al", "2e", 0.3464, 0.25, 0.8712], ["Al", "2e", 0.8442, 0.25, 0.8877], ["O", "2e", 0.0424, 0.25, 0.6969], ["O", "2e", 0.1433, 0.25, 0.0746], ["O", "2e", 0.5568, 0.25, 0.6934], ["O", "2e", 0.6421, 0.25, 0.0715]], "relaxed_in": "r²SCAN", "starting_structure": "a calculated one from the Materials Project"}, "values": {"formation_energy_with_its_atom_put_in_its_element_eV": 12.21, "the_same_with_no_atom_moved_eV": 13.34, "element_as": "fcc Al (space group Fm-3m)", "change_of_net_moment_muB": 3.0}, "ground_state": {"method": "r²SCAN", "program": "dft", "energy_above_hull_meV_per_atom": 0, "magnetic_order": "none"}, "notes_on_the_results": {"notes": ["Of the sites that DFT relaxed, the cheapest is Al2.", "Relaxing moves the nearest atoms: 6 O by 0.06 to 0.20 Å outwards.", "The crystal's gap in r²SCAN is 5.70 eV, and the vacancy leaves 1.0 empty states in it, about 0.8 eV above the valence band, and 2.0 empty states about 0.2 eV above the valence band.", "Many real oxides, nitrides and halides trap a hole on one or two anions beside a cation's vacancy, and a functional without exact exchange tends to spread it. So such a vacancy's empty levels may lie much deeper in the gap, and nothing here shows that it is a shallow acceptor.", "A learned potential (PET-OMat) gave DFT its first guesses, and found no other low minimum by pushing the atoms around this vacancy. Eight further starting structures for DFT had a new bond between two of the vacancy's anions. Those gave no clearly lower form. Also relaxed: Al1 from its first guess, 0.62 eV higher (its largest move is O's 0.33 Å); Al2 from a starting structure with bonded anions, 0.76 eV higher (its largest move is O's 0.60 Å and its shortest new contact is O–O at 1.54 Å); Al2 from a starting structure with bonded anions, 0.79 eV higher (its largest move is O's 0.63 Å and its shortest new contact is O–O at 1.55 Å); Al2 from a starting structure with bonded anions, 0.91 eV higher; Al1 from a starting structure with bonded anions, 1.23 eV higher; Al1 from a starting structure with bonded anions, 1.75 eV higher; Al1 from a starting structure with bonded anions, 1.86 eV higher; Al1 from a starting structure with bonded anions, 2.23 eV higher."]}, "run_times": {"this_property": ["The learned potential PET-OMat, relaxations of a supercell with a vacancy (111 atoms, 2 defect positions): 88 s on 16 vCPUs (AMD EPYC).", "r²SCAN relaxation in a fixed cell, 23 runs (9 k-points): from 44 s (112 atoms, 5 steps) to 4.1 min (111 atoms, spin-polarised, 14 steps) on 16 vCPUs (AMD EPYC), summing to 43 min.", "r²SCAN single point, 29 runs (111 atoms, spin-polarised): from 53 s (9 k-points) to 2.0 min (18 k-points) on 16 vCPUs (AMD EPYC), summing to 39 min.", "r²SCAN single point, 2 runs (14 atoms): 11 s (72 k-points) and 14 s (144 k-points) on 4 vCPUs (AMD EPYC).", "Together these used 22 vCPU-hours.", "Its runs, timed or not, include those on the perfect crystal, but not any shared ones behind its element's energy."]}}